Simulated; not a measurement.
{"formula": "Hf6N5", "space_group": "C2/m", "property": "surface energy and work function", "of": {"face": "(0 0 1)", "termination": "half a plane of N, with 3 Hf at 1.32 Å beneath it as cut"}, "method": {"name": "r²SCAN on a slab", "program": "dft", "known_error": "In our r²SCAN tests, work functions were 0.2 eV too low on average and up to 0.7 (37 faces of 16 crystals), and five elements' mean surface energies within 21% of measurement; compounds' are untested."}, "notes": ["The surface stress is rough: in our test on one face of a metal, it went from 0.8 to 1.9 N/m with the mesh and the thickness.", "The cut leaves half of one plane on each side, and a face that ends in a whole plane can have very different values.", "The cut breaks 33.8 Hf–Hf (3.17 to 3.24 Å) and 22.6 Hf–N (2.24 to 2.26 Å) bonds per nm², for the two new faces together.", "The slab is bare and stoichiometric. A learned potential (PET-OMat) chose its cut and starting positions, from which r²SCAN relaxed it. A reconstruction may have been missed, and no other thickness was tried.", "The values leave out spin–orbit coupling."], "values": {"surface_energy_J_per_m2": 2.44, "work_function_eV": 4.71, "tensile_surface_stress_averaged_over_directions_N_per_m": 1.0, "outer_atoms_move_out_from_slab_middle_A": {"N": -0.24}}, "structure": {"cell": {"a": 5.546, "b": 9.589, "c": 5.539, "beta": 109.67}, "sites": [["Hf", "4i", 0.2456, 0, 0.7535], ["Hf", "8j", 0.2481, 0.1703, 0.2484], ["N", "2a", 0, 0, 0], ["N", "4g", 0, 0.332, 0], ["N", "4h", 0, 0.1642, 0.5]], "relaxed_in": "r²SCAN", "starting_structure": "a calculated one, made by putting other elements into a structure from the Materials Project or the Crystallography Open Database and relaxing it with the learned potential PET-OMat", "slab": {"atoms": 44, "thickness_A": 10.4, "surface_cell": {"a": 5.54, "b": 9.6, "gamma": 89.9}}}, "ground_state": {"method": "r²SCAN", "program": "dft", "energy_above_hull_meV_per_atom": 39, "magnetic_order": "none"}, "notes_on_the_results": {"notes": ["Another cut of this face gives 2.5 J/m², as the mean of its two sides."]}, "run_times": {"this_property": ["The learned potential PET-OMat, first guess at the structure, which DFT may not use (11 atoms): 8 s on 4 vCPUs (Intel Xeon).", "The learned potential PET-OMat, screening and relaxations of candidate slabs, 3 runs (at most 112 atoms): from 33 s (1 face) to 2.5 min (17 faces) on 16 vCPUs, summing to 3.7 min.", "r²SCAN relaxation in a fixed cell (55 atoms, 24 k-points, cell with vacuum, 6 steps): 6 s on one H100 GPU.", "r²SCAN relaxation in a fixed cell, 2 runs (cell with vacuum, 5 steps): 33 s (22 atoms, 49 k-points) and 78 s (44 atoms, 28 k-points) on 16 vCPUs (AMD EPYC).", "r²SCAN single point (55 atoms, 54 k-points, cell with vacuum): 5 s on one H100 GPU.", "r²SCAN single point, 4 runs: from 22 s (11 atoms, 1,300 k-points) to 2.2 min (44 atoms, 60 k-points, cell with vacuum) on 16 vCPUs (AMD EPYC), summing to 5.0 min.", "r²SCAN single point (11 atoms, 1,566 k-points): 6 s on one H100 GPU.", "r²SCAN single point (55 atoms, 48 k-points, cell with vacuum): 80 s on 16 vCPUs (AMD EPYC).", "r²SCAN single point (11 atoms, 1,392 k-points): 3.9 min on 4 vCPUs (Intel Xeon Platinum 8488C).", "r²SCAN relaxation in a fixed cell (55 atoms, 24 k-points, cell with vacuum, 6 steps): 1.9 min on 16 vCPUs (AMD EPYC).", "Together these used 3.9 vCPU-hours and 17 s of an H100.", "These runs were for 4 cuts of its faces together."]}}